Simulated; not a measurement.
{"series": "addition to dangling bonds, as the reaction changes (crystal: 4H-SiC; face: (0001) with bilayer steps; cover of the other sites: H; other atom's group: H; at a bare C atom at a step's edge)", "what_changes": "the reaction", "about": "These values are gathered from the members' own records, and the series may have further members that aren't given here. A pair of members is compared in the methods that have both. The methods disagree on it if two put it in opposite orders, each by more than any stated margin, and it's otherwise too close to tell if one is within that margin. Signs are counted likewise. A percentage is null where the mean size is within the margin. Agreement between methods doesn't show that they're right.", "quantities": [{"quantity": "the barrier from the lowest earlier minimum on the surface to the saddle, in eV", "methods_and_checks": ["Plane-wave PAW DFT on slabs in the DFT code, with no zero-point terms. A learned potential proposed the structures, r²SCAN+rVV10 converged them, and any other method is a single point on those. This sort of step missed our check against measurements. Against the measured activation energy of acetylene's sticking on Si(001), with zero-point terms added and the lowest of our mechanisms, r²SCAN+rVV10 was 0.50 eV too low (311% of its size). On the same structures the error was 0.48 eV (302%) in HSE06-D3(BJ), 0.41 eV (255%) in rev-vdW-DF2, 0.01 eV (6%) in RPBE. An apparent activation energy of sticking is only a rough measure of the saddle's energy from the gas. RPBE has no dispersion term, so can put a state that dispersion binds, as it does a large adsorbed molecule, far too high. The methods' agreement is therefore also counted without it. A value “on a cluster” is a hybrid's on the slab, corrected to the named method on a cluster that is cut from it, and so isn't independent of that hybrid's."], "members": [{"member": "C₂H₂(g) → C₂H₂*", "r²SCAN+rVV10": 0.3, "CCSD(T) on a cluster": 0.42, "HSE06-D3(BJ)": 0.31, "rev-vdW-DF2": 0.27, "RPBE": 0.52, "ωB97M-V": 0.45}, {"member": "C₂H₄(g) → C₂H₄*", "r²SCAN+rVV10": 0.33, "CCSD(T) on a cluster": 0.44, "HSE06-D3(BJ)": 0.34, "rev-vdW-DF2": 0.33, "RPBE": 0.59, "ωB97M-V": 0.47}, {"member": "SiCl₂(g) → SiCl₂*", "note": "A path with no barrier was found."}, {"member": "SiHCl(g) → SiHCl*", "note": "A path with no barrier was found."}, {"member": "SiH₂(g) → SiH₂*", "note": "A path with no barrier was found."}], "agreement": {"margin": 0.03, "all methods but CCSD(T) on a cluster and RPBE": {"on_each_member's_sign": {"agree": 2, "disagree": 0}, "on_each_pair's_order": {"agree": 0, "disagree": 0, "too_close_to_tell": 1}}, "all methods": {"on_each_member's_sign": {"agree": 2, "disagree": 0}, "on_each_pair's_order": {"agree": 0, "disagree": 0, "too_close_to_tell": 1}}, "HSE06-D3(BJ) against r²SCAN+rVV10": {"on_each_member's_sign": {"agree": 2, "disagree": 0}, "on_each_pair's_order": {"agree": 0, "disagree": 0, "too_close_to_tell": 1}, "mean_difference": 0.01, "mean_absolute_difference_as_percent_of_the_mean_size": 3.2, "mean_absolute_difference_in_changes_between_members_as_percent_of_their_mean_size": 0.0}, "rev-vdW-DF2 against r²SCAN+rVV10": {"on_each_member's_sign": {"agree": 2, "disagree": 0}, "on_each_pair's_order": {"agree": 0, "disagree": 0, "too_close_to_tell": 1}, "mean_difference": -0.015, "mean_absolute_difference_as_percent_of_the_mean_size": 4.8, "mean_absolute_difference_in_changes_between_members_as_percent_of_their_mean_size": 100.0}, "ωB97M-V against r²SCAN+rVV10": {"on_each_member's_sign": {"agree": 2, "disagree": 0}, "on_each_pair's_order": {"agree": 0, "disagree": 0, "too_close_to_tell": 1}, "mean_difference": 0.145, "mean_absolute_difference_as_percent_of_the_mean_size": 46.0, "mean_absolute_difference_in_changes_between_members_as_percent_of_their_mean_size": 33.3}, "CCSD(T) on a cluster against r²SCAN+rVV10": {"on_each_member's_sign": {"agree": 2, "disagree": 0}, "on_each_pair's_order": {"agree": 0, "disagree": 0, "too_close_to_tell": 1}, "mean_difference": 0.115, "mean_absolute_difference_as_percent_of_the_mean_size": 36.5, "mean_absolute_difference_in_changes_between_members_as_percent_of_their_mean_size": 33.3}, "RPBE against r²SCAN+rVV10": {"on_each_member's_sign": {"agree": 2, "disagree": 0}, "on_each_pair's_order": {"agree": 0, "disagree": 0, "too_close_to_tell": 1}, "mean_difference": 0.24, "mean_absolute_difference_as_percent_of_the_mean_size": 76.2, "mean_absolute_difference_in_changes_between_members_as_percent_of_their_mean_size": 133.3}}}, {"quantity": "the largest rise on the whole way from the reactants to the products, any desorption included, in eV", "methods_and_checks": ["Plane-wave PAW DFT on slabs in the DFT code, with no zero-point terms. A learned potential proposed the structures, r²SCAN+rVV10 converged them, and any other method is a single point on those. This sort of step missed our check against measurements. Against the measured activation energy of acetylene's sticking on Si(001), with zero-point terms added and the lowest of our mechanisms, r²SCAN+rVV10 was 0.50 eV too low (311% of its size). On the same structures the error was 0.48 eV (302%) in HSE06-D3(BJ), 0.41 eV (255%) in rev-vdW-DF2, 0.01 eV (6%) in RPBE. An apparent activation energy of sticking is only a rough measure of the saddle's energy from the gas. RPBE has no dispersion term, so can put a state that dispersion binds, as it does a large adsorbed molecule, far too high. The methods' agreement is therefore also counted without it. A value “on a cluster” is a hybrid's on the slab, corrected to the named method on a cluster that is cut from it, and so isn't independent of that hybrid's."], "members": [{"member": "C₂H₂(g) → C₂H₂*", "r²SCAN+rVV10": 0.3, "CCSD(T) on a cluster": 0.42, "HSE06-D3(BJ)": 0.31, "rev-vdW-DF2": 0.27, "RPBE": 0.61, "ωB97M-V": 0.45}, {"member": "C₂H₄(g) → C₂H₄*", "r²SCAN+rVV10": 0.33, "CCSD(T) on a cluster": 0.44, "HSE06-D3(BJ)": 0.34, "rev-vdW-DF2": 0.33, "RPBE": 0.72, "ωB97M-V": 0.47}, {"member": "SiCl₂(g) → SiCl₂*", "note": "A path with no barrier was found. The rise from the adsorbed complex is unknown."}, {"member": "SiHCl(g) → SiHCl*", "note": "No saddle was found.", "r²SCAN+rVV10": 0.0}, {"member": "SiH₂(g) → SiH₂*", "note": "No saddle was found. Its own record lists a doubt.", "r²SCAN+rVV10": 0.0}], "agreement": {"margin": 0.03, "all methods but CCSD(T) on a cluster and RPBE": {"on_each_member's_sign": {"agree": 2, "disagree": 0}, "on_each_pair's_order": {"agree": 0, "disagree": 0, "too_close_to_tell": 1}}, "all methods": {"on_each_member's_sign": {"agree": 2, "disagree": 0}, "on_each_pair's_order": {"agree": 0, "disagree": 0, "too_close_to_tell": 1}}, "HSE06-D3(BJ) against r²SCAN+rVV10": {"on_each_member's_sign": {"agree": 2, "disagree": 0}, "on_each_pair's_order": {"agree": 0, "disagree": 0, "too_close_to_tell": 1}, "mean_difference": 0.01, "mean_absolute_difference_as_percent_of_the_mean_size": 3.2, "mean_absolute_difference_in_changes_between_members_as_percent_of_their_mean_size": 0.0}, "rev-vdW-DF2 against r²SCAN+rVV10": {"on_each_member's_sign": {"agree": 2, "disagree": 0}, "on_each_pair's_order": {"agree": 0, "disagree": 0, "too_close_to_tell": 1}, "mean_difference": -0.015, "mean_absolute_difference_as_percent_of_the_mean_size": 4.8, "mean_absolute_difference_in_changes_between_members_as_percent_of_their_mean_size": 100.0}, "ωB97M-V against r²SCAN+rVV10": {"on_each_member's_sign": {"agree": 2, "disagree": 0}, "on_each_pair's_order": {"agree": 0, "disagree": 0, "too_close_to_tell": 1}, "mean_difference": 0.145, "mean_absolute_difference_as_percent_of_the_mean_size": 46.0, "mean_absolute_difference_in_changes_between_members_as_percent_of_their_mean_size": 33.3}, "CCSD(T) on a cluster against r²SCAN+rVV10": {"on_each_member's_sign": {"agree": 2, "disagree": 0}, "on_each_pair's_order": {"agree": 0, "disagree": 0, "too_close_to_tell": 1}, "mean_difference": 0.115, "mean_absolute_difference_as_percent_of_the_mean_size": 36.5, "mean_absolute_difference_in_changes_between_members_as_percent_of_their_mean_size": 33.3}, "RPBE against r²SCAN+rVV10": {"on_each_member's_sign": {"agree": 2, "disagree": 0}, "on_each_pair's_order": {"agree": 0, "disagree": 0, "too_close_to_tell": 1}, "mean_difference": 0.35, "mean_absolute_difference_as_percent_of_the_mean_size": 111.1, "mean_absolute_difference_in_changes_between_members_as_percent_of_their_mean_size": 266.7}}}, {"quantity": "the saddle's energy from the gas, in eV", "methods_and_checks": ["Plane-wave PAW DFT on slabs in the DFT code, with no zero-point terms. A learned potential proposed the structures, r²SCAN+rVV10 converged them, and any other method is a single point on those. This sort of step missed our check against measurements. Against the measured activation energy of acetylene's sticking on Si(001), with zero-point terms added and the lowest of our mechanisms, r²SCAN+rVV10 was 0.50 eV too low (311% of its size). On the same structures the error was 0.48 eV (302%) in HSE06-D3(BJ), 0.41 eV (255%) in rev-vdW-DF2, 0.01 eV (6%) in RPBE. An apparent activation energy of sticking is only a rough measure of the saddle's energy from the gas. RPBE has no dispersion term, so can put a state that dispersion binds, as it does a large adsorbed molecule, far too high. The methods' agreement is therefore also counted without it. A value “on a cluster” is a hybrid's on the slab, corrected to the named method on a cluster that is cut from it, and so isn't independent of that hybrid's."], "members": [{"member": "C₂H₂(g) → C₂H₂*", "r²SCAN+rVV10": 0.1, "CCSD(T) on a cluster": 0.19, "HSE06-D3(BJ)": 0.06, "rev-vdW-DF2": 0.07, "RPBE": 0.61, "ωB97M-V": 0.21}, {"member": "C₂H₄(g) → C₂H₄*", "r²SCAN+rVV10": 0.08, "CCSD(T) on a cluster": 0.16, "HSE06-D3(BJ)": 0.03, "rev-vdW-DF2": 0.09, "RPBE": 0.72, "ωB97M-V": 0.18}, {"member": "SiCl₂(g) → SiCl₂*", "note": "A path with no barrier was found."}, {"member": "SiHCl(g) → SiHCl*", "note": "A path with no barrier was found."}, {"member": "SiH₂(g) → SiH₂*", "note": "A path with no barrier was found."}], "agreement": {"margin": 0.03, "all methods but CCSD(T) on a cluster and RPBE": {"on_each_member's_sign": {"agree": 1, "disagree": 0, "too_close_to_tell": 1}, "on_each_pair's_order": {"agree": 0, "disagree": 0, "too_close_to_tell": 1}}, "all methods": {"on_each_member's_sign": {"agree": 1, "disagree": 0, "too_close_to_tell": 1}, "on_each_pair's_order": {"agree": 0, "disagree": 0, "too_close_to_tell": 1}}, "HSE06-D3(BJ) against r²SCAN+rVV10": {"on_each_member's_sign": {"agree": 1, "disagree": 0, "too_close_to_tell": 1}, "on_each_pair's_order": {"agree": 0, "disagree": 0, "too_close_to_tell": 1}, "mean_difference": -0.045, "mean_absolute_difference_as_percent_of_the_mean_size": 50.0, "mean_absolute_difference_in_changes_between_members_as_percent_of_their_mean_size": null}, "rev-vdW-DF2 against r²SCAN+rVV10": {"on_each_member's_sign": {"agree": 2, "disagree": 0}, "on_each_pair's_order": {"agree": 0, "disagree": 0, "too_close_to_tell": 1}, "mean_difference": -0.01, "mean_absolute_difference_as_percent_of_the_mean_size": 22.2, "mean_absolute_difference_in_changes_between_members_as_percent_of_their_mean_size": null}, "ωB97M-V against r²SCAN+rVV10": {"on_each_member's_sign": {"agree": 2, "disagree": 0}, "on_each_pair's_order": {"agree": 0, "disagree": 0, "too_close_to_tell": 1}, "mean_difference": 0.105, "mean_absolute_difference_as_percent_of_the_mean_size": 116.7, "mean_absolute_difference_in_changes_between_members_as_percent_of_their_mean_size": null}, "CCSD(T) on a cluster against r²SCAN+rVV10": {"on_each_member's_sign": {"agree": 2, "disagree": 0}, "on_each_pair's_order": {"agree": 0, "disagree": 0, "too_close_to_tell": 1}, "mean_difference": 0.085, "mean_absolute_difference_as_percent_of_the_mean_size": 94.4, "mean_absolute_difference_in_changes_between_members_as_percent_of_their_mean_size": null}, "RPBE against r²SCAN+rVV10": {"on_each_member's_sign": {"agree": 2, "disagree": 0}, "on_each_pair's_order": {"agree": 0, "disagree": 0, "too_close_to_tell": 1}, "mean_difference": 0.575, "mean_absolute_difference_as_percent_of_the_mean_size": 638.9, "mean_absolute_difference_in_changes_between_members_as_percent_of_their_mean_size": null}}}, {"quantity": "the adsorption energy, in eV", "methods_and_checks": ["Plane-wave PAW DFT on slabs in the DFT code, with no zero-point terms. A learned potential proposed the structures, r²SCAN+rVV10 converged them, and any other method is a single point on those. This sort of step missed our check against measurements. Against the measured activation energy of acetylene's sticking on Si(001), with zero-point terms added and the lowest of our mechanisms, r²SCAN+rVV10 was 0.50 eV too low (311% of its size). On the same structures the error was 0.48 eV (302%) in HSE06-D3(BJ), 0.41 eV (255%) in rev-vdW-DF2, 0.01 eV (6%) in RPBE. An apparent activation energy of sticking is only a rough measure of the saddle's energy from the gas. RPBE has no dispersion term, so can put a state that dispersion binds, as it does a large adsorbed molecule, far too high. The methods' agreement is therefore also counted without it. A value “on a cluster” is a hybrid's on the slab, corrected to the named method on a cluster that is cut from it, and so isn't independent of that hybrid's."], "members": [{"member": "C₂H₂(g) → C₂H₂*", "r²SCAN+rVV10": -0.2, "CCSD(T) on a cluster": -0.23, "HSE06-D3(BJ)": -0.26, "rev-vdW-DF2": -0.2, "RPBE": 0.08, "ωB97M-V": -0.24}, {"member": "C₂H₄(g) → C₂H₄*", "r²SCAN+rVV10": -0.25, "CCSD(T) on a cluster": -0.29, "HSE06-D3(BJ)": -0.31, "rev-vdW-DF2": -0.24, "RPBE": 0.13, "ωB97M-V": -0.3}, {"member": "SiCl₂(g) → SiCl₂*", "r²SCAN+rVV10": -0.36, "CCSD(T) on a cluster": -0.35, "HSE06-D3(BJ)": -0.57, "rev-vdW-DF2": -0.36, "RPBE": 0.14, "ωB97M-V": -0.36}], "agreement": {"margin": 0.03, "all methods but CCSD(T) on a cluster and RPBE": {"on_each_member's_sign": {"agree": 3, "disagree": 0}, "on_each_pair's_order": {"agree": 3, "disagree": 0}}, "all methods": {"on_each_member's_sign": {"agree": 0, "disagree": 3}, "on_each_pair's_order": {"agree": 0, "disagree": 2, "too_close_to_tell": 1}}, "HSE06-D3(BJ) against r²SCAN+rVV10": {"on_each_member's_sign": {"agree": 3, "disagree": 0}, "on_each_pair's_order": {"agree": 3, "disagree": 0}, "mean_difference": -0.11, "mean_absolute_difference_as_percent_of_the_mean_size": 40.7, "mean_absolute_difference_in_changes_between_members_as_percent_of_their_mean_size": 93.8}, "rev-vdW-DF2 against r²SCAN+rVV10": {"on_each_member's_sign": {"agree": 3, "disagree": 0}, "on_each_pair's_order": {"agree": 3, "disagree": 0}, "mean_difference": 0.00333, "mean_absolute_difference_as_percent_of_the_mean_size": 1.2, "mean_absolute_difference_in_changes_between_members_as_percent_of_their_mean_size": 6.3}, "ωB97M-V against r²SCAN+rVV10": {"on_each_member's_sign": {"agree": 3, "disagree": 0}, "on_each_pair's_order": {"agree": 3, "disagree": 0}, "mean_difference": -0.03, "mean_absolute_difference_as_percent_of_the_mean_size": 11.1, "mean_absolute_difference_in_changes_between_members_as_percent_of_their_mean_size": 31.2}, "CCSD(T) on a cluster against r²SCAN+rVV10": {"on_each_member's_sign": {"agree": 3, "disagree": 0}, "on_each_pair's_order": {"agree": 3, "disagree": 0}, "mean_difference": -0.02, "mean_absolute_difference_as_percent_of_the_mean_size": 9.9, "mean_absolute_difference_in_changes_between_members_as_percent_of_their_mean_size": 31.2}, "RPBE against r²SCAN+rVV10": {"on_each_member's_sign": {"agree": 0, "disagree": 3}, "on_each_pair's_order": {"agree": 0, "disagree": 2, "too_close_to_tell": 1}, "mean_difference": 0.387, "mean_absolute_difference_as_percent_of_the_mean_size": 143.2, "mean_absolute_difference_in_changes_between_members_as_percent_of_their_mean_size": 137.5}}}, {"quantity": "the reaction energy, in eV", "methods_and_checks": ["Plane-wave PAW DFT on slabs in the DFT code, with no zero-point terms. A learned potential proposed the structures, r²SCAN+rVV10 converged them, and any other method is a single point on those. This sort of step missed our check against measurements. Against the measured activation energy of acetylene's sticking on Si(001), with zero-point terms added and the lowest of our mechanisms, r²SCAN+rVV10 was 0.50 eV too low (311% of its size). On the same structures the error was 0.48 eV (302%) in HSE06-D3(BJ), 0.41 eV (255%) in rev-vdW-DF2, 0.01 eV (6%) in RPBE. An apparent activation energy of sticking is only a rough measure of the saddle's energy from the gas. RPBE has no dispersion term, so can put a state that dispersion binds, as it does a large adsorbed molecule, far too high. The methods' agreement is therefore also counted without it. A value “on a cluster” is a hybrid's on the slab, corrected to the named method on a cluster that is cut from it, and so isn't independent of that hybrid's."], "members": [{"member": "C₂H₂(g) → C₂H₂*", "r²SCAN+rVV10": -0.96, "CCSD(T) on a cluster": -0.85, "HSE06-D3(BJ)": -1.12, "rev-vdW-DF2": -0.87, "RPBE": -0.26, "ωB97M-V": -0.89}, {"member": "C₂H₄(g) → C₂H₄*", "r²SCAN+rVV10": -0.53, "CCSD(T) on a cluster": -0.51, "HSE06-D3(BJ)": -0.68, "rev-vdW-DF2": -0.41, "RPBE": 0.3, "ωB97M-V": -0.56}, {"member": "SiCl₂(g) → SiCl₂*", "r²SCAN+rVV10": -1.79, "CCSD(T) on a cluster": -1.71, "HSE06-D3(BJ)": -2.0, "rev-vdW-DF2": -1.53, "RPBE": -0.72, "ωB97M-V": -1.62}, {"member": "SiHCl(g) → SiHCl*", "r²SCAN+rVV10": -2.53, "CCSD(T) on a cluster": -2.44, "HSE06-D3(BJ)": -2.71, "rev-vdW-DF2": -2.28, "RPBE": -1.57, "ωB97M-V": -2.37}, {"member": "SiH₂(g) → SiH₂*", "note": "Its own record lists a doubt.", "r²SCAN+rVV10": -3.2, "CCSD(T) on a cluster": -3.07, "HSE06-D3(BJ)": -3.37, "rev-vdW-DF2": -3.0, "RPBE": -2.4, "ωB97M-V": -3.02}], "agreement": {"margin": 0.03, "all methods but CCSD(T) on a cluster and RPBE": {"on_each_member's_sign": {"agree": 5, "disagree": 0}, "on_each_pair's_order": {"agree": 10, "disagree": 0}}, "all methods": {"on_each_member's_sign": {"agree": 4, "disagree": 1}, "on_each_pair's_order": {"agree": 10, "disagree": 0}}, "HSE06-D3(BJ) against r²SCAN+rVV10": {"on_each_member's_sign": {"agree": 5, "disagree": 0}, "on_each_pair's_order": {"agree": 10, "disagree": 0}, "mean_difference": -0.174, "mean_absolute_difference_as_percent_of_the_mean_size": 9.7, "mean_absolute_difference_in_changes_between_members_as_percent_of_their_mean_size": 2.0}, "rev-vdW-DF2 against r²SCAN+rVV10": {"on_each_member's_sign": {"agree": 5, "disagree": 0}, "on_each_pair's_order": {"agree": 10, "disagree": 0}, "mean_difference": 0.184, "mean_absolute_difference_as_percent_of_the_mean_size": 10.2, "mean_absolute_difference_in_changes_between_members_as_percent_of_their_mean_size": 6.8}, "ωB97M-V against r²SCAN+rVV10": {"on_each_member's_sign": {"agree": 5, "disagree": 0}, "on_each_pair's_order": {"agree": 10, "disagree": 0}, "mean_difference": 0.11, "mean_absolute_difference_as_percent_of_the_mean_size": 6.8, "mean_absolute_difference_in_changes_between_members_as_percent_of_their_mean_size": 7.5}, "CCSD(T) on a cluster against r²SCAN+rVV10": {"on_each_member's_sign": {"agree": 5, "disagree": 0}, "on_each_pair's_order": {"agree": 10, "disagree": 0}, "mean_difference": 0.086, "mean_absolute_difference_as_percent_of_the_mean_size": 4.8, "mean_absolute_difference_in_changes_between_members_as_percent_of_their_mean_size": 3.6}, "RPBE against r²SCAN+rVV10": {"on_each_member's_sign": {"agree": 4, "disagree": 1}, "on_each_pair's_order": {"agree": 10, "disagree": 0}, "mean_difference": 0.872, "mean_absolute_difference_as_percent_of_the_mean_size": 48.4, "mean_absolute_difference_in_changes_between_members_as_percent_of_their_mean_size": 13.0}}}]}